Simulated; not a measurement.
{"formula": "NaTiO(PO4)", "space_group": "P2_1/c", "property": "elastic stiffness", "method": {"name": "r²SCAN, from the stresses under strains of about 1% with the atoms relaxed, at 0 K", "program": "dft", "known_error": "In our tests of r²SCAN on semiconductors and insulators without moments, the bulk modulus was typically 6% from the measured one (167 crystals), and the shear modulus 4%, mostly too high (57)."}, "notes": ["The constants are the independent ones, in Voigt's notation, with x along a and y in the plane of a and b.", "The first three moduli are a polycrystal's, as Hill's means of Reuss's and Voigt's bounds, and they give the sound speeds and the Debye temperature. The hydrostatic bulk modulus is a single crystal's, in the limit of zero pressure. The minimum conductivity is Cahill's estimate of what vibrations alone would carry in the same solid fully disordered, at high temperature, and isn't the crystal's.", "An elastically stable crystal can still have unstable vibrations.", "The remaining notes are on the crystal's structure and ground state.", "In a wide-gap oxide of Ti, V, Nb, Ta, Mo or W, the gap in r²SCAN is typically 0 to 15% below the measured edge of absorption, by our tests."], "caution": "The crystal's structure or ground state is in some doubt; see the notes after the results.", "structure": {"cell": {"a": 6.609, "b": 8.505, "c": 7.084, "beta": 115.03}, "sites": [["Na", "4e", 0.249, 0.0799, 0.231], ["Ti", "4e", 0.2518, 0.7433, 0.9851], ["P", "4e", 0.2496, 0.0701, 0.7493], ["O", "4e", 0.0647, 0.1776, 0.5969], ["O", "4e", 0.1582, 0.534, 0.3746], ["O", "4e", 0.2513, 0.681, 0.7509], ["O", "4e", 0.3456, 0.532, 0.1265], ["O", "4e", 0.4297, 0.1811, 0.8998]], "relaxed_in": "r²SCAN", "starting_structure": "a calculated one from the Materials Project"}, "values": {"bulk_modulus_GPa": 97.4, "shear_modulus_GPa": 58.5, "young_modulus_GPa": 146, "poisson_ratio": 0.25, "elastically_stable": true, "elastic_constants_GPa": {"C11": 132, "C12": 64.2, "C13": 52.0, "C22": 257, "C23": 67.5, "C33": 173, "C44": 41.9, "C55": 78.9, "C66": 63.4, "C15": 23.9, "C25": 11.5, "C35": 6.1, "C46": 13.0}, "density_g_per_cm3": 3.35, "hydrostatic_bulk_modulus_GPa": 91.5, "bulk_modulus_bounds_GPa": [91.5, 103], "shear_modulus_bounds_GPa": [54.9, 62.0], "universal_anisotropy_index": 0.78, "bulk_over_shear_modulus": 1.67, "young_moduli_along_x_y_z_GPa": [103, 214, 144], "linear_compressibilities_along_x_y_z_per_TPa": [5.81, 1.63, 3.49], "longitudinal_sound_speed_km_per_s": 7.24, "transverse_sound_speed_km_per_s": 4.18, "mean_sound_speed_km_per_s": 4.64, "debye_temperature_K": 616, "minimum_lattice_thermal_conductivity_W_per_m_K": 1.7}, "ground_state": {"method": "r²SCAN", "program": "dft", "energy_above_hull_meV_per_atom": 0, "magnetic_order": "none"}, "notes_on_the_results": {"notes": ["The remaining notes are on the crystal's structure and ground state.", "Learned potentials relaxed some other structures of this formula and put them higher, and DFT didn't calculate them, so one may still be lower."]}, "run_times": {"this_property": ["r²SCAN relaxation in a fixed cell for the elastic constants, 9 runs (32 atoms, 60 k-points): from 13 s (2 steps) to 45 s (7 steps) on 16 vCPUs (AMD EPYC), summing to 4.7 min."]}}